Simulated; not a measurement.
{"material": "amorphous Sb₂₄Ge₁₄Te₆₂", "nominal_atomic_percent": {"Ge": 14.0, "Sb": 24.0, "Te": 62.0}, "how_its_cells_were_made": "A learned potential (a NEP) cooled 6 melts of about 100 atoms (starting temperature 1200 K) at 0.7 to 6.3 K/ps, under 0.3 GPa, and another, PET-MAD, annealed them. VASP, in r²SCAN+rVV10 without spin, then relaxed each glass's atoms and volume at 0 K. The melts were cooled under a load, which was chosen to bring six trial glasses near their measured densities. So fast a quench leaves more disorder than a real glass has, and the composition may really crystallise or unmix.", "cell": "Number 2 of 6. One cell's values scatter about the glass's.", "atoms_in_the_cell": {"Ge": 14, "Sb": 24, "Te": 62}, "structure": {"method": "A learned potential's quench, last relaxed in r²SCAN+rVV10 by our DFT code.", "cubic_cell_side_angstrom": 15.202, "positions_angstrom": {"Ge": [[7.22, 13.47, 6.6], [5.98, 7.8, 13.43], [13.37, 5.97, 13.76], [5.28, 11.86, 12.85], [11.48, 2.74, 2.7], [5.88, 5.75, 1.63], [7.8, 4.18, 13.09], [1.47, 14.68, 8.98], [1.7, 0.53, 0.5], [9.01, 10.72, 7.54], [3.58, 6.95, 12.83], [11.01, 14.4, 7.46], [4.27, 8.86, 9.54], [10.87, 14.13, 1.84]], "Sb": [[2.95, 1.71, 3.84], [2.57, 3.15, 7.53], [8.91, 13.6, 10.56], [2.59, 12.39, 12.67], [15.2, 10.55, 2.93], [1.5, 6.41, 9.3], [13.63, 1.72, 6.31], [13.58, 11.5, 6.52], [7.27, 9.71, 3.96], [12.47, 13.06, 14.34], [7.1, 7.33, 8.2], [9.82, 6.5, 2.72], [11.09, 9.2, 14.63], [3.87, 12.72, 1.31], [4.15, 1.36, 10.84], [1.45, 4.0, 13.05], [11.52, 2.75, 11.35], [2.29, 9.17, 6.3], [13.41, 8.28, 10.63], [5.75, 1.02, 4.35], [8.3, 13.0, 14.68], [13.18, 5.6, 5.3], [3.72, 8.61, 2.15], [7.79, 2.13, 0.98]], "Te": [[3.58, 4.8, 11.24], [11.34, 7.28, 12.4], [3.4, 4.21, 5.06], [14.11, 1.99, 3.03], [5.8, 3.12, 14.37], [5.18, 2.29, 8.33], [10.55, 0.02, 14.67], [8.63, 0.36, 7.34], [3.01, 10.94, 8.42], [0.97, 11.79, 5.37], [7.24, 3.92, 3.1], [7.06, 12.08, 8.9], [6.15, 11.03, 15.19], [9.89, 11.66, 1.53], [2.87, 2.77, 1.25], [8.42, 3.92, 8.79], [9.25, 8.82, 9.63], [9.69, 11.68, 12.51], [13.43, 13.68, 1.8], [2.24, 10.85, 15.05], [14.65, 1.32, 14.61], [3.68, 6.67, 7.55], [8.62, 12.28, 4.8], [13.83, 9.92, 14.35], [1.43, 0.61, 6.56], [1.31, 1.64, 10.5], [14.63, 4.23, 7.29], [12.4, 13.85, 5.29], [13.85, 10.9, 11.74], [9.59, 5.19, 14.79], [5.35, 7.12, 3.95], [9.62, 8.35, 4.86], [11.28, 3.47, 5.35], [10.89, 4.89, 9.66], [7.9, 7.6, 0.93], [11.88, 3.68, 14.15], [15.12, 8.16, 7.5], [7.05, 6.16, 11.58], [14.77, 13.04, 9.07], [11.72, 8.46, 8.37], [11.05, 12.23, 8.9], [6.34, 15.01, 1.86], [3.85, 13.92, 9.84], [8.66, 5.7, 6.58], [14.36, 14.54, 12.73], [6.22, 9.58, 6.63], [14.43, 4.85, 11.49], [12.15, 7.46, 1.36], [6.14, 9.77, 11.49], [1.87, 6.27, 14.7], [4.8, 13.95, 5.76], [3.45, 14.82, 13.97], [8.8, 2.09, 11.85], [14.48, 4.71, 2.93], [4.14, 10.99, 3.65], [1.57, 14.12, 2.53], [12.35, 0.97, 8.81], [2.16, 8.57, 11.25], [12.8, 9.9, 4.17], [9.95, 0.62, 3.58], [6.51, 14.15, 12.31], [1.2, 7.98, 3.29]]}}, "density": {"method": "The volume that VASP's r²SCAN+rVV10 gave after the learned potential's quench.", "known_error": "It was about 4% under the measured density in 32 chalcogenide glasses and films.", "g_per_cm3": 5.6}, "thermal_conductivity": {"method": "Calculated by the harmonic theory of Allen and Feldman, in r²SCAN+rVV10 without spin, by our plane-wave PAW DFT code. That relaxed the cell's atoms again at its volume, to 0.003 eV/Å, and found its force constants by perturbation theory, at 300 eV and Γ. They were interpolated to 4×4×4 wavevectors, with the long-ranged forces of the Born charges. A mode's diffusivity sums its couplings to the others by the heat flux, and we gave that sum's delta function a Gaussian's standard deviation of 0.27 meV, which is four spacings of the lower half of the modes. The modes have Bose–Einstein statistics, and the structure is frozen at every temperature. Anharmonicity, the long free paths of sound waves, any electrons' heat and a film's interfaces are left out.", "known_error": "It usually reads low, and it failed its check on changes. For about 35 chalcogenide glasses and films at room temperature, it gave a median of about 0.75 of the measured value, and 0.6 to 1.15 for eight in ten. Most bulk selenides read about 0.7, as did Ge₂Sb₂Te₅, the best-measured film, while one laboratory's films and two Te-rich glasses mostly read high. It followed the changes among bulk Ge–Ga–Se glasses, but among like tellurides it did worse than assuming none. Other temperatures are unchecked, and many such glasses soften or crystallise below 600 K.", "at_300_k_w_per_m_k": 0.12, "along_x_y_and_z_at_300_k_w_per_m_k": [0.121, 0.121, 0.118], "by_temperature_w_per_m_k": {"100 K": 0.113, "150 K": 0.117, "200 K": 0.119, "250 K": 0.12, "300 K": 0.12, "400 K": 0.121, "500 K": 0.121, "600 K": 0.121}}, "dielectric_response": {"method": "Perturbation theory in r²SCAN+rVV10 by our DFT code, on one shifted k-point, with the ions' part from the harmonic modes at Γ. One soft mode can dominate that part in a cell.", "known_error": "These weren't checked against measurements, and defect levels in a quenched cell's gap can inflate them. In 99 chalcogenide cells the electronic constant was a median 6% above that of a method in VASP, and the static one 9%. In this cell, the program warned that the k-points may be too few for this response.", "electronic_dielectric_constant": 16.7, "static_dielectric_constant": 29.6, "mean_born_charges_e": {"Ge": 2.04, "Sb": 2.97, "Te": -1.61}}, "notes_on_the_results": {"remarks": ["4 of the 6 melts showed Bragg peaks at first, and ended amorphous only when cooled again, faster."]}, "run_times": ["r²SCAN+rVV10 relaxation, perturbation theory with a field and Allen–Feldman sums in our DFT code (100 atoms): 3,260 s on 16 vCPUs (AMD EPYC)."]}